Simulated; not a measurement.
{"formula": "Zr3Ti3NiAs2", "space_group": "P-62m", "property": "magnetic ground state among collinear orders", "method": {"name": "r²SCAN", "program": "dft", "known_error": "On metals with no moment on V to Ni or in an f shell in our tests, it told rightly whether a magnet has a net moment or is an antiferromagnet in 4 of 7, gave moments to 7 of 18 that have no magnetic order, and made weak magnets' moments several times too large. Its competing phases and elements may have used any of our builds. Put on one zero, their energies agreed within 0.13 meV per atom in nine of ten, but about one magnetic run in fifty ended in another state."}, "notes": ["The moments are spins alone, and a site's is that within a sphere whose radius is about 0.4 of its atom's shortest bond."], "caution": "Some of these results are doubtful; see the notes after them.", "structure": {"cell": {"a": 7.123, "c": 3.58}, "sites": [["Zr", "3f", 0.4092, 0, 0], ["Ti", "3g", 0.7603, 0, 0.5], ["Ni", "1a", 0, 0, 0], ["As", "2d", "1/3", "2/3", 0.5]], "relaxed_in": "r²SCAN", "starting_structure": "a calculated one from the Open Quantum Materials Database"}, "values": {"magnetic_order": "antiferromagnetic", "kind_of_order_is_decided_in_this_method": false, "net_moment_μB_per_formula_unit": 0.0, "site_moments_μB": {"Ti": [0.2, -0.2]}}, "ground_state": {"method": "r²SCAN", "program": "dft", "energy_above_hull_meV_per_atom": 0}, "notes_on_the_results": {"notes": ["The magnetic order is undecided, since the lowest states are too close to rank with confidence. The values are for one of them. Spins are parallel out to 2.96 Å, and opposed in all of the Ti–Ti pairs at 3.58 Å and in all at 4.64 Å. The spins form alternating (001) layers, 3.6 Å apart. Only some starts reach its moments, and DFT often gives such a metal moments that the real one lacks, so this one's may not be real.", "This is the lowest state found from eight collinear starts. With the two compared states relaxed and with the full k-points, this state lies 0.7 meV per Ti below the state without moments."]}}